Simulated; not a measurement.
{"formula": "Pd4PtSn", "space_group": "Cmmm", "property": "orbital make-up of the electronic states", "method": {"name": "r²SCAN, with Löwdin's projections of the states", "program": "our DFT code", "known_error": "In our tests on 61 crystals, our DFT code and VASP agreed within 0.05 eV on a centre and 1 point on a share nine times in ten, but another choice of orbitals often changes a share by 10 to 60% of itself, and typically moves a centre by 0.1 eV, or by 0.3 for an early metal's d and 0.7 for a metal's p."}, "notes": ["Our DFT code projects the states on free atoms' orbitals, made orthogonal by Löwdin's method, and our own script averages over energy, so counts and shares are approximate.", "A shell's centre is the mean energy of the middle 80% of its filled states, over all its element's atoms, and its marks are the means around their 10% and 90% points. Its count includes its share of the bonds, so a formally empty shell has one too.", "Energies are from the Fermi level, and states are counted down to −12 eV, or −17 for Sn 5s and Sn 5p. A shell may have gaps between its marks, so its centre is a mean and needn't be a level. Weight in a distant band can pull a mark far out, and the centre too.", "Densities of states are of both spins, and are converged to about 5%, except beside narrow peaks and in dips. Those at the Fermi level are averaged over about 0.1 eV, so beside a steep edge they take in its tail.", "The rest of the states lies in shells that aren't named, such as most elements' outer s, or in no orbital, as between the atoms. Most metals' empty p shells aren't projected on, so their neighbours' counts and shares take in part of that weight.", "These states are calculated without spin–orbit coupling, which would split Pt 5d and Sn 5p."], "structure": {"cell": {"a": 4.062, "b": 11.422, "c": 4.062}, "sites": [["Pd", "4i", 0, 0.3328, 0], ["Pd", "4j", 0, 0.1661, 0.5], ["Pt", "2a", 0, 0, 0], ["Sn", "2c", 0.5, 0, 0.5]], "relaxed_in": "r²SCAN", "starting_structure": "a calculated one from the Alexandria database"}, "values": {"filled_shells": {"Pd 4d": {"electrons_per_atom": 9.3, "centre_eV": -2.66, "lower_mark_eV": -4.7, "upper_mark_eV": -0.8}, "Pt 5d": {"electrons_per_atom": 9.1, "centre_eV": -3.03, "lower_mark_eV": -5.1, "upper_mark_eV": -0.8}, "Sn 5s": {"electrons_per_atom": 1.3, "centre_eV": -8.25, "lower_mark_eV": -9.9, "upper_mark_eV": -1.8}, "Sn 5p": {"electrons_per_atom": 2.4, "centre_eV": -4.59, "lower_mark_eV": -6.4, "upper_mark_eV": -1.6}}, "states_at_the_fermi_level_per_eV_per_atom": 0.57, "mean_states_per_eV_per_atom_in_ranges_from_the_fermi_level": {"−1.5 to 0 eV": 1.4, "−0.3 to 0 eV": 0.89, "0 to 0.3 eV": 0.49, "0 to 1.5 eV": 0.36}, "shares_at_the_fermi_level_percent": {"Pd 4d": 60, "Pt 5d": 19, "Sn 5p": 5, "Sn 5s": 4, "the rest": 12}, "states_at_the_fermi_level_per_eV_per_atom_of_its_element": {"Pd 4d": 0.52, "Pt 5d": 0.66, "Sn 5s": 0.14, "Sn 5p": 0.17}}, "ground_state": {"method": "r²SCAN", "program": "our DFT code", "energy_above_hull_meV_per_atom": 33, "magnetic_order": "none"}, "notes_on_the_results": {"notes": ["Within 1.5 eV of the Fermi level the density of states, per eV and atom and averaged over about 0.1 eV, is highest (2.10) at −1.45 eV. Within 1.5 eV of the Fermi level it is lowest (0.27) at +1.10 eV."]}, "run_times": {"this_property": ["Our DFT code, r²SCAN single point with density of states (6 atoms, 9×9×9 k-mesh, 4,624-point k-mesh for the density of states): 25 s on 16 vCPUs (AMD EPYC)."]}}